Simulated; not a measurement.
{"material": "IrSi on N-terminated diamond(110)", "family": "contacts to diamond", "design": {"semiconductor": "diamond", "face": "(110)", "contact": "IrSi", "termination": "N"}, "name": "IrSi on N-terminated diamond(110)", "semiconductor": "diamond", "semiconductor_face": "(110)", "contact": "IrSi", "contact_structure": "MnP type", "contact_space_group": "Pnma", "spin": "none, so any magnetic order is left out", "terminating_element": "N", "segregated_element": null, "method": "Periodic cells of alternating semiconductor and contact, each with two interfaces and its own orientation of the contact, which takes the strain. The learned potential PET-MAD chose each cell's endings and arrangement. Our DFT code then relaxed all but the semiconductor's middle in r²SCAN (PAW, 480 eV). A barrier joins r²SCAN's Fermi level to the bulk's HSE06 band edges through the electrostatic potential in that middle, with spin–orbit coupling in the valence edge. It and the interface energy are means of the cell's two interfaces. The interface energy is against the bulk semiconductor and the strained contact, whose strain energy is the learned potential's, at the chemical potentials given, which are in the middle of any range that is left free, and against the pure element for any added atoms. That with no reservoir has each cell at the potentials that favour it least, of those that the two crystals allow. A relaxation has settled once its forces are under 0.12 eV/Å and the next step promises under 0.03 eV, or once they are under 0.35 eV/Å and two steps have gained under 0.03 eV.", "check_against_measurements": {"summary": "This method failed its comparison with measurements on such contacts. Against published hole barriers of 38 contacts on bare or terminated diamond, it was 0.62 eV off (root mean square), and 0.31 eV too high on average. The difference between two contacts or terminations was 0.66 eV off, which ties with the 0.67 eV of predicting none. Compounds and interface energies are unchecked. That comparison came before terminated faces were made to keep their order, and a rerun of most of those cases was no better. The calculated gap is 5.30 eV, against a measured 5.47 (as quoted by Baumann and Nemanich, Journal of Applied Physics 83, 2072, 1998). So these values are this method's, and aren't known to be a real contact's.", "properties": {}}, "notes": ["with one cell, the barrier is that of the arrangement found, and another search could give a different one", "every interface is clean and at 0 K; the search lets the outer 3 to 4 Å of each crystal mix, which for a reactive metal can take up most or all of the contact, as that may be only 11 Å thick", "the search is short and can miss the lowest arrangement, and the barriers have no image lowering or band bending", "the k-mesh is shifted to leave out the zone's centre, so states at a band's very edge aren't sampled; a negative barrier means that the Fermi level lies in the band, and its size is rough", "VASP supplied the band edges' small steps from the k-mesh to the true extrema, and the spin–orbit shift", "each face has one terminating atom for each of its outer atoms, and the search favoured arrangements that keep that layer on it under the contact"], "caution": "Some of these results are doubtful; see the notes after them.", "electron_barrier_eV": 2.4, "hole_barrier_eV": 2.9, "hse06_band_gap_eV": 5.3, "interface_energy_J_per_m2": 6.83, "interface_energy_with_no_reservoir_J_per_m2": 7.26, "values_are": "means over the cells", "cells_without_a_result": 0, "barrier_standard_error_eV": 0.17, "barrier_standard_error_is": "from the 0.17 eV by which such a contact's cells usually scatter", "chemical_potentials_against_the_elements_eV": {"C": 0.0, "Ir": -0.73, "Si": -0.73}, "cells": [{"contact_face": "(101)", "contact_strains_percent": [4.2, -5.2], "area_angstrom2": 53.8, "formula": "C156Ir24N24Si28", "electron_barrier_eV": 2.4, "hole_barrier_eV": 2.9, "interface_energy_J_per_m2": 6.83, "k_mesh": [4, 4, 1], "largest_force_eV_per_angstrom": 0.262, "relaxation_settled": true, "thickest_mixed_layer_angstrom": 0.0, "contact_atoms": 52, "contact_atoms_over_3.6_angstrom_from_the_semiconductors": 46, "structure_from_the_learned_potential": {"lattice_angstrom": [[5.035, 3.561, 0.0], [-5.035, 7.121, 0.0], [1.977, -3.867, 34.324]], "species": ["Ir", "Ir", "Ir", "Ir", "Si", "Si", "Si", "Si", "Si", "Si", "N", "N", "N", "N", "N", "N", "N", "N", "N", "N", "N", "N", "C", "C", "C", "C", "C", "C", "C", "C", "C", "C", "C", "C", "C", "C", "C", "C", "C", "C", "C", "C", "C", "C", "C", "C", "C", "C", "C", "C", "C", "C", "C", "C", "C", "C", "C", "C", "C", "C", "C", "C", "C", "C", "C", "C", "C", "C", "C", "C", "C", "C", "C", "C", "C", "C", "C", "C", "C", "C", "C", "C", "C", "C", "C", "C", "C", "C", "C", "C", "C", "C", "C", "C", "C", "C", "C", "C", "C", "C", "C", "C", "C", "C", "C", "C", "C", "C", "C", "C", "C", "C", "C", "C", "C", "C", "C", "C", "C", "C", "C", "C", "C", "C", "C", "C", "C", "C", "C", "C", "C", "C", "C", "C", "C", "C", "C", "C", "C", "C", "C", "C", "C", "C", "C", "C", "C", "C", "C", "C", "C", "C", "C", "C", "C", "C", "C", "C", "C", "C", "C", "C", "C", "C", "C", "C", "C", "C", "C", "C", "C", "C", "C", "C", "C", "C", "C", "C", "N", "N", "N", "N", "N", "N", "N", "N", "N", "N", "N", "N", "Si", "Si", "Si", "Si", "Si", "Si", "Ir", "Ir", "Ir", "Ir", "Ir", "Ir", "Ir", "Ir", "Si", "Si", "Si", "Si", "Si", "Si", "Si", "Si", "Ir", "Ir", "Ir", "Ir", "Ir", "Ir", "Ir", "Ir", "Si", "Si", "Si", "Si", "Si", "Si", "Si", "Si", "Ir", "Ir", "Ir", "Ir"], "cartesian_positions_angstrom": [[0.526, 5.951, -12.742], [-2.066, 3.975, -12.735], [-3.032, 8.425, -12.663], [-0.428, 10.291, -12.605], [-1.76, 6.466, -12.643], [0.758, 8.304, -12.491], [2.722, 5.202, -12.072], [2.654, 3.041, -11.188], [-0.586, 4.581, -11.119], [-3.994, 7.512, -10.732], [-2.935, 6.481, -9.598], [-0.863, 5.203, -9.505], [2.824, 2.822, -9.453], [0.84, 1.562, -9.421], [1.156, 8.96, -9.382], [-1.197, 8.975, -9.361], [0.164, 6.172, -9.372], [-0.115, 2.577, -9.386], [2.527, 6.223, -9.328], [1.372, 5.361, -9.332], [3.686, 5.367, -9.31], [-0.021, 9.75, -9.252], [-2.626, 7.17, -8.294], [-1.298, 8.003, -8.248], [-1.168, 4.436, -8.248], [0.012, 7.11, -8.224], [2.563, 3.566, -8.199], [1.269, 8.04, -8.207], [-2.492, 3.6, -8.201], [1.301, 4.422, -8.189], [0.023, 3.507, -8.176], [1.15, 0.901, -8.146], [3.755, 4.474, -8.11], [4.992, 3.535, -8.069], [-2.541, 6.232, -6.999], [-1.252, 5.356, -6.981], [2.52, 2.648, -6.941], [0.005, 6.241, -6.941], [1.249, 8.891, -6.926], [1.235, 1.792, -6.918], [-1.278, 8.858, -6.92], [1.267, 5.329, -6.915], [2.522, 6.256, -6.91], [0.002, 2.678, -6.897], [-1.259, 1.794, -6.884], [-0.031, 9.764, -6.871], [-2.529, 7.109, -5.689], [-1.259, 4.46, -5.679], [2.518, 3.554, -5.666], [-1.273, 7.99, -5.664], [-0.001, 7.116, -5.668], [-3.787, 8.002, -5.666], [1.256, 8.014, -5.658], [1.266, 4.453, -5.65], [-2.522, 3.57, -5.659], [0.002, 3.574, -5.658], [3.769, 4.454, -5.641], [5.021, 3.548, -5.633], [2.515, 2.666, -4.406], [-2.526, 6.225, -4.415], [-1.264, 5.345, -4.414], [-0.004, 6.231, -4.408], [-3.785, 5.34, -4.401], [1.258, 1.778, -4.407], [-1.266, 8.895, -4.404], [1.259, 5.346, -4.4], [-0.003, 2.674, -4.402], [2.519, 6.235, -4.398], [-0.008, 9.788, -4.39], [-1.263, 1.781, -4.392], [-2.518, 7.121, -3.147], [1.259, 8.011, -3.147], [2.518, 3.561, -3.147], [-3.777, 8.011, -3.147], [0.0, 3.561, -3.147], [3.777, 4.451, -3.147], [0.0, 7.121, -3.147], [-1.259, 4.451, -3.147], [0.0, 0.0, -3.147], [-1.259, 8.011, -3.147], [-2.518, 3.561, -3.147], [1.259, 4.451, -3.147], [-1.259, 8.902, -1.888], [-2.518, 6.231, -1.888], [3.777, 5.341, -1.888], [2.518, 2.67, -1.888], [1.259, 5.341, -1.888], [0.0, 2.67, -1.888], [-3.777, 5.341, -1.888], [0.0, 6.231, -1.888], [1.259, 1.78, -1.888], [0.0, 9.792, -1.888], [-1.259, 5.341, -1.888], [2.518, 6.231, -1.888], [0.0, 0.0, -0.629], [-1.259, 8.011, -0.629], [0.0, 3.561, -0.629], [3.777, 4.451, -0.629], [-2.518, 3.561, -0.629], [1.259, 4.451, -0.629], [-2.518, 7.121, -0.629], [1.259, 8.011, -0.629], [2.518, 3.561, -0.629], [1.259, 0.89, -0.629], [0.0, 7.121, -0.629], [-1.259, 4.451, -0.629], [1.259, 1.78, 0.629], [0.0, 9.792, 0.629], [1.259, 5.341, 0.629], [0.0, 2.67, 0.629], [-1.259, 5.341, 0.629], [2.518, 6.231, 0.629], [-1.259, 8.902, 0.629], [-2.518, 6.231, 0.629], [-1.259, 1.78, 0.629], [2.518, 2.67, 0.629], [-3.777, 5.341, 0.629], [0.0, 6.231, 0.629], [2.518, 3.561, 1.888], [1.259, 0.89, 1.888], [-2.518, 3.561, 1.888], [1.259, 4.451, 1.888], [0.0, 7.121, 1.888], [-1.259, 4.451, 1.888], [0.0, 0.0, 1.888], [-1.259, 8.011, 1.888], [0.0, 3.561, 1.888], [3.777, 4.451, 1.888], [-2.518, 7.121, 1.888], [1.259, 8.011, 1.888], [-1.259, 1.78, 3.147], [2.518, 2.67, 3.147], [-1.259, 5.341, 3.147], [2.518, 6.231, 3.147], [-3.777, 5.341, 3.147], [0.0, 6.231, 3.147], [1.259, 1.78, 3.147], [0.0, 9.792, 3.147], [1.259, 5.341, 3.147], [0.0, 2.67, 3.147], [-1.259, 8.902, 3.147], [-2.518, 6.231, 3.147], [0.003, 0.003, 4.388], [3.784, 4.465, 4.387], [-2.521, 7.116, 4.4], [1.259, 8.005, 4.399], [-1.256, 7.997, 4.403], [-1.26, 4.455, 4.409], [-2.522, 3.559, 4.403], [0.012, 3.58, 4.406], [2.524, 3.569, 4.405], [-3.774, 8.017, 4.41], [0.004, 7.109, 4.419], [1.267, 4.462, 4.428], [-1.23, 1.813, 5.619], [-0.001, 9.777, 5.626], [-1.266, 8.898, 5.637], [1.252, 8.874, 5.653], [-2.531, 6.242, 5.665], [2.54, 2.662, 5.661], [0.02, 2.716, 5.663], [2.521, 6.241, 5.669], [-1.268, 5.336, 5.679], [1.257, 1.801, 5.688], [-0.01, 6.218, 5.724], [1.275, 5.335, 5.744], [3.819, 4.482, 6.816], [0.022, 10.664, 6.848], [2.631, 3.549, 6.894], [-1.282, 8.063, 6.909], [-2.563, 7.155, 6.931], [1.21, 0.887, 6.947], [1.236, 7.977, 6.945], [2.508, 7.094, 6.954], [-1.275, 4.47, 6.96], [0.031, 3.569, 6.992], [-0.086, 7.143, 6.99], [1.365, 4.392, 7.039], [-1.243, 1.831, 7.994], [0.102, 9.772, 8.047], [-2.629, 6.21, 8.069], [-3.782, 5.354, 8.069], [-0.063, 2.598, 8.104], [-1.42, 5.407, 8.113], [-1.133, 9.002, 8.111], [2.613, 6.169, 8.125], [2.94, 2.883, 8.166], [0.942, 1.622, 8.201], [-0.398, 6.374, 8.245], [1.67, 5.091, 8.338], [2.73, 4.052, 9.478], [-0.678, 6.986, 9.862], [1.101, 1.409, 9.94], [-3.974, 6.371, 10.819], [-2.024, 3.269, 11.24], [0.496, 5.104, 11.393], [-0.849, 1.282, 11.345], [1.766, 3.145, 11.406], [0.8, 7.6, 11.48], [-1.788, 5.622, 11.492], [-1.828, 8.246, 13.204], [-4.305, 6.446, 13.174], [1.994, 5.576, 13.268], [-0.528, 3.757, 13.28], [3.394, 3.502, 13.306], [0.89, 1.731, 13.33], [0.559, 7.554, 13.895], [-1.916, 5.772, 13.889], [0.454, 5.055, 15.012], [-2.074, 3.304, 15.025], [2.663, 1.919, 15.391], [0.133, 0.158, 15.426], [-0.948, 7.023, 15.681], [-3.464, 5.27, 15.683], [2.846, 4.323, 15.657], [0.334, 2.549, 15.667], [0.378, 5.158, 17.41], [-2.133, 3.386, 17.419], [-0.855, 9.555, 17.385], [-3.373, 7.802, 17.39], [0.58, 7.547, 17.644], [-1.95, 5.788, 17.68], [2.788, 4.401, 18.048], [0.26, 2.649, 18.063], [2.631, 1.934, 19.184], [0.153, 0.151, 19.176], [-0.177, 5.972, 19.741], [-2.683, 4.206, 19.763], [1.246, 3.943, 19.793], [-1.281, 2.126, 19.804], [-0.024, 8.383, 19.899], [-2.49, 6.582, 19.871]]}, "structure_relaxed_in_r2scan": {"lattice_angstrom": [[5.035, 3.561, 0.0], [-5.035, 7.121, 0.0], [2.01, -3.926, 34.419]], "species": ["Ir", "Ir", "Ir", "Ir", "Si", "Si", "Si", "Si", "Si", "Si", "N", "N", "N", "N", "N", "N", "N", "N", "N", "N", "N", "N", "C", "C", "C", "C", "C", "C", "C", "C", "C", "C", "C", "C", "C", "C", "C", "C", "C", "C", "C", "C", "C", "C", "C", "C", "C", "C", "C", "C", "C", "C", "C", "C", "C", "C", "C", "C", "C", "C", "C", "C", "C", "C", "C", "C", "C", "C", "C", "C", "C", "C", "C", "C", "C", "C", "C", "C", "C", "C", "C", "C", "C", "C", "C", "C", "C", "C", "C", "C", "C", "C", "C", "C", "C", "C", "C", "C", "C", "C", "C", "C", "C", "C", "C", "C", "C", "C", "C", "C", "C", "C", "C", "C", "C", "C", "C", "C", "C", "C", "C", "C", "C", "C", "C", "C", "C", "C", "C", "C", "C", "C", "C", "C", "C", "C", "C", "C", "C", "C", "C", "C", "C", "C", "C", "C", "C", "C", "C", "C", "C", "C", "C", "C", "C", "C", "C", "C", "C", "C", "C", "C", "C", "C", "C", "C", "C", "C", "C", "C", "C", "C", "C", "C", "C", "C", "C", "C", "N", "N", "N", "N", "N", "N", "N", "N", "N", "N", "N", "N", "Si", "Si", "Si", "Si", "Si", "Si", "Ir", "Ir", "Ir", "Ir", "Ir", "Ir", "Ir", "Ir", "Si", "Si", "Si", "Si", "Si", "Si", "Si", "Si", "Ir", "Ir", "Ir", "Ir", "Ir", "Ir", "Ir", "Ir", "Si", "Si", "Si", "Si", "Si", "Si", "Si", "Si", "Ir", "Ir", "Ir", "Ir"], "cartesian_positions_angstrom": [[0.411, 5.996, -12.811], [-2.153, 4.032, -12.789], [-3.052, 8.54, -12.703], [-0.366, 10.371, -12.614], [-1.855, 6.549, -12.719], [0.695, 8.341, -12.612], [2.556, 5.259, -12.132], [2.734, 3.147, -11.253], [-0.764, 4.79, -11.205], [-3.989, 7.551, -10.806], [-2.926, 6.477, -9.601], [-0.85, 5.203, -9.487], [2.844, 2.851, -9.478], [0.857, 1.556, -9.425], [1.156, 8.968, -9.377], [-1.201, 8.98, -9.373], [0.163, 6.174, -9.368], [-0.089, 2.572, -9.381], [2.54, 6.22, -9.323], [1.374, 5.364, -9.334], [3.704, 5.368, -9.301], [-0.022, 9.748, -9.255], [-2.628, 7.175, -8.3], [-1.297, 8.011, -8.252], [-1.161, 4.435, -8.255], [0.013, 7.106, -8.224], [2.579, 3.572, -8.22], [1.274, 8.042, -8.21], [-2.485, 3.591, -8.199], [1.311, 4.433, -8.187], [0.037, 3.502, -8.182], [1.152, 0.901, -8.154], [3.768, 4.483, -8.1], [4.999, 3.528, -8.075], [-2.53, 6.235, -6.999], [-1.245, 5.35, -6.981], [2.52, 2.654, -6.952], [0.01, 6.239, -6.939], [1.258, 8.892, -6.927], [1.239, 1.791, -6.92], [-1.276, 8.862, -6.92], [1.278, 5.336, -6.914], [2.532, 6.261, -6.902], [0.012, 2.679, -6.895], [-1.251, 1.8, -6.875], [-0.025, 9.762, -6.875], [-2.519, 7.11, -5.691], [-1.254, 4.461, -5.682], [2.516, 3.56, -5.675], [-1.267, 7.992, -5.668], [0.002, 7.116, -5.67], [-3.775, 8.003, -5.669], [1.262, 8.012, -5.664], [1.265, 4.46, -5.652], [-2.514, 3.572, -5.655], [0.006, 3.574, -5.659], [3.773, 4.453, -5.64], [5.028, 3.553, -5.64], [2.516, 2.668, -4.413], [-2.517, 6.225, -4.416], [-1.256, 5.345, -4.416], [0.003, 6.233, -4.408], [-3.777, 5.339, -4.405], [1.259, 1.778, -4.408], [-1.264, 8.895, -4.408], [1.263, 5.346, -4.399], [-0.001, 2.673, -4.403], [2.52, 6.237, -4.399], [-0.002, 9.788, -4.396], [-1.261, 1.782, -4.395], [-2.518, 7.121, -3.147], [1.259, 8.011, -3.147], [2.518, 3.561, -3.147], [-3.777, 8.011, -3.147], [0.0, 3.561, -3.147], [3.777, 4.451, -3.147], [0.0, 7.121, -3.147], [-1.259, 4.451, -3.147], [0.0, 0.0, -3.147], [-1.259, 8.011, -3.147], [-2.518, 3.561, -3.147], [1.259, 4.451, -3.147], [-1.259, 8.902, -1.888], [-2.518, 6.231, -1.888], [3.777, 5.341, -1.888], [2.518, 2.67, -1.888], [1.259, 5.341, -1.888], [0.0, 2.67, -1.888], [-3.777, 5.341, -1.888], [0.0, 6.231, -1.888], [1.259, 1.78, -1.888], [0.0, 9.792, -1.888], [-1.259, 5.341, -1.888], [2.518, 6.231, -1.888], [0.0, 0.0, -0.629], [-1.259, 8.011, -0.629], [0.0, 3.561, -0.629], [3.777, 4.451, -0.629], [-2.518, 3.561, -0.629], [1.259, 4.451, -0.629], [-2.518, 7.121, -0.629], [1.259, 8.011, -0.629], [2.518, 3.561, -0.629], [1.259, 0.89, -0.629], [0.0, 7.121, -0.629], [-1.259, 4.451, -0.629], [1.259, 1.78, 0.629], [0.0, 9.792, 0.629], [1.259, 5.341, 0.629], [0.0, 2.67, 0.629], [-1.259, 5.341, 0.629], [2.518, 6.231, 0.629], [-1.259, 8.902, 0.629], [-2.518, 6.231, 0.629], [-1.259, 1.78, 0.629], [2.518, 2.67, 0.629], [-3.777, 5.341, 0.629], [0.0, 6.231, 0.629], [2.518, 3.561, 1.888], [1.259, 0.89, 1.888], [-2.518, 3.561, 1.888], [1.259, 4.451, 1.888], [0.0, 7.121, 1.888], [-1.259, 4.451, 1.888], [0.0, 0.0, 1.888], [-1.259, 8.011, 1.888], [0.0, 3.561, 1.888], [3.777, 4.451, 1.888], [-2.518, 7.121, 1.888], [1.259, 8.011, 1.888], [-1.259, 1.78, 3.147], [2.518, 2.67, 3.147], [-1.259, 5.341, 3.147], [2.518, 6.231, 3.147], [-3.777, 5.341, 3.147], [0.0, 6.231, 3.147], [1.259, 1.78, 3.147], [0.0, 9.792, 3.147], [1.259, 5.341, 3.147], [0.0, 2.67, 3.147], [-1.259, 8.902, 3.147], [-2.518, 6.231, 3.147], [0.001, 0.0, 4.385], [3.782, 4.459, 4.386], [-2.522, 7.115, 4.401], [1.254, 8.0, 4.398], [-1.263, 7.998, 4.402], [-1.26, 4.452, 4.406], [-2.523, 3.56, 4.404], [0.01, 3.579, 4.405], [2.515, 3.569, 4.408], [-3.776, 8.013, 4.413], [-0.004, 7.106, 4.424], [1.259, 4.463, 4.43], [-1.231, 1.813, 5.617], [-0.01, 9.774, 5.619], [-1.274, 8.896, 5.636], [1.241, 8.871, 5.646], [-2.537, 6.233, 5.658], [2.535, 2.663, 5.66], [0.019, 2.714, 5.66], [2.52, 6.242, 5.666], [-1.272, 5.328, 5.676], [1.257, 1.798, 5.69], [-0.018, 6.218, 5.724], [1.272, 5.341, 5.737], [3.813, 4.487, 6.815], [0.008, 10.653, 6.843], [2.623, 3.556, 6.892], [-1.297, 8.07, 6.921], [-2.572, 7.14, 6.929], [1.197, 0.882, 6.959], [1.226, 7.977, 6.94], [2.502, 7.087, 6.953], [-1.274, 4.466, 6.965], [0.036, 3.563, 6.993], [-0.099, 7.135, 6.999], [1.365, 4.4, 7.038], [-1.24, 1.824, 7.998], [0.077, 9.764, 8.04], [-2.628, 6.202, 8.07], [-3.796, 5.348, 8.062], [-0.061, 2.594, 8.112], [-1.415, 5.394, 8.114], [-1.168, 9.002, 8.119], [2.616, 6.162, 8.121], [2.921, 2.899, 8.162], [0.93, 1.604, 8.217], [-0.396, 6.359, 8.23], [1.657, 5.097, 8.341], [2.724, 4.025, 9.544], [-0.497, 6.785, 9.941], [1.039, 1.309, 9.991], [-3.823, 6.316, 10.87], [-1.959, 3.235, 11.347], [0.589, 5.027, 11.455], [-0.897, 1.204, 11.353], [1.787, 3.036, 11.441], [0.889, 7.545, 11.526], [-1.676, 5.58, 11.548], [-1.88, 8.202, 13.259], [-4.303, 6.414, 13.219], [2.015, 5.544, 13.333], [-0.482, 3.734, 13.324], [3.406, 3.449, 13.362], [0.87, 1.682, 13.396], [0.57, 7.544, 13.956], [-1.922, 5.759, 13.956], [0.474, 5.044, 15.071], [-2.045, 3.278, 15.076], [2.668, 1.891, 15.443], [0.143, 0.133, 15.472], [-0.937, 6.997, 15.731], [-3.452, 5.242, 15.731], [2.862, 4.282, 15.691], [0.343, 2.528, 15.701], [0.4, 5.122, 17.454], [-2.12, 3.368, 17.464], [-0.842, 9.531, 17.425], [-3.357, 7.776, 17.425], [0.599, 7.518, 17.683], [-1.926, 5.76, 17.713], [2.787, 4.374, 18.08], [0.269, 2.608, 18.084], [2.664, 1.892, 19.199], [0.172, 0.107, 19.2], [-0.128, 5.968, 19.76], [-2.664, 4.202, 19.794], [1.224, 3.917, 19.832], [-1.273, 2.107, 19.823], [0.009, 8.357, 19.937], [-2.412, 6.57, 19.897]]}}], "notes_on_the_results": {"notes": ["the search could add or remove atoms at the chemical potentials given, as if from a reservoir, and the interface energy includes what that gained; had the two crystals been their only source, with pure elements left over, the same cells would give 7.26 J/m², or less if those elements reacted in turn", "the learned potential has this contact's own cell up to 5% from r²SCAN's, so its choice of cells, and the strain energy that the interface energy rests on, are less sure"]}, "run_times": ["structure search with the learned potential PET-MAD (232 atoms): 1,299 s on 16 vCPUs (AMD EPYC).", "r²SCAN relaxation in our DFT code (232 atoms): 374 s on 16 vCPUs (AMD EPYC).", "r²SCAN single point in our DFT code (232 atoms): 512 s on 16 vCPUs (AMD EPYC)."]}